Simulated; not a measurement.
{"formula": "Ba4Au3Ge20", "space_group": "Pm-3n", "property": "relaxed structure and ground state", "method": {"name": "r²SCAN", "program": "VASP 6.6.1", "in_general": "The crystal is relaxed with density functional theory in VASP, a plane-wave PAW code, using r²SCAN, a meta-GGA functional, with spin. DFT starts from a learned potential's guess (PET-MAD or PET-OMat) where that lies near the starting structure, and from the starting structure too where the guess goes far. A few collinear magnetic orders are tried wherever a moment survives, and the relaxation keeps the starting symmetry unless such an order lowers it. All this is at 0 K, for perfectly ordered crystals, without zero-point energy, spin–orbit coupling, a Hubbard U or long-range dispersion forces. VASP gives the energies, forces and stresses, and our own optimiser moves the atoms and the cell, with the stress corrected for the finite cutoff."}, "values": {"volume_Å3_per_atom": 23.61, "density_g_per_cm3": 6.76, "formation_energy_eV_per_atom": -0.369, "cohesive_energy_eV_per_atom": 3.91, "band_gap_eV": 0.0, "magnetic_order": "none"}, "structure": {"cell": {"a": 10.843}, "sites": [["Ba", "2a", 0, 0, 0], ["Ba", "6c", 0.25, 0, 0.5], ["Au", "6d", 0.25, 0.5, 0], ["Ge", "16i", 0.1832, 0.1832, 0.1832], ["Ge", "24k", 0, 0.1169, 0.3085]], "relaxed_in": "r²SCAN", "starting_structure": "a calculated one from the Materials Project", "before_relaxation": {"space_group": "Pm-3n", "cell": {"a": 11.004}, "sites": [["Ba", "2a", 0, 0, 0], ["Ba", "6c", 0.25, 0, 0.5], ["Au", "6d", 0.25, 0.5, 0], ["Ge", "16i", 0.1831, 0.1831, 0.1831], ["Ge", "24k", 0, 0.1167, 0.3086]]}}, "notes_on_the_results": {"notes": ["Relaxed Ba₄Au₃Ge₂₀: space group Pm-3n, 54 atoms in the primitive cell, 23.61 Å³ per atom, 6.76 g/cm³", "Neighbours: Ba1 has 20 Ge (8 at 3.44 and 12 at 3.58 Å). Ba2 has 20 Ge (8 at 3.64, 8 at 4.03 and 4 at 4.20 Å) and 4 Au at 3.83 Å. Au has 4 Ge at 2.53 Å and 4 Ba at 3.83 Å. Ge1 has 4 Ge at 2.51 Å, 4 Ba (1 at 3.44 and 3 at 4.03 Å) and 3 Au at 4.03 Å [9 more Ge at 3.97 to 4.06 Å]. Ge2 has 3 Ge (2 at 2.51 and 1 at 2.54 Å), 1 Au at 2.53 Å and 4 Ba (1 at 3.58, 2 at 3.64 and 1 at 4.20 Å) [11 more Ge at 4.05 to 4.15 Å].", "Formation energy: −0.369 eV per atom, from bcc Ba (space group Im-3m), fcc Au (space group Fm-3m) and Ge (space group Fd-3m).", "Magnetism: no moments survive from a start with parallel spins.", "Band gap (r²SCAN): none, so it is a metal. Its Fermi level lies about 0.2 eV below a gap of about 0.5 eV, with 2 holes between them for every 54 atoms. The density of states at the Fermi level, averaged over about 0.1 eV, is 0.29 per eV per atom."]}, "run_times": {"this_calculation": ["The learned potential PET-MAD, first guess at the structure, which DFT may not use (54 atoms): 13 s on 4 vCPUs (AMD EPYC).", "VASP, r²SCAN single point, 2 runs (54 atoms): 12 min (4 k-points, spin-polarised, light settings) and 78 min (54 k-points) on 16 vCPUs.", "The learned potential PET-OMat, finite-difference Hessian to precondition DFT's relaxation (54 atoms): 11 s on 4 vCPUs (AMD EPYC).", "VASP, r²SCAN relaxation (54 atoms, 3×3×3 k-mesh, 9 steps): 4.4 h on 16 vCPUs (AMD EPYC).", "VASP, r²SCAN single point with band energies (54 atoms, 54 k-points, bands at 26 k-points): 5.2 h on 16 vCPUs (Intel Xeon).", "Together these used 177 vCPU-hours."]}}